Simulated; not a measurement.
{"formula": "NdCr4Al8", "space_group": "I4/mmm", "property": "electric field gradients and quadrupole couplings", "method": {"name": "r²SCAN", "program": "our DFT code", "known_error": "In our tests on 74 crystals, none a known magnet or with a U, 83 quadrupole couplings lay typically 10% from the measured ones, but small ones can be far off, and in four salts with nearly degenerate d orbitals Fe's Mössbauer splittings were mostly 1.6 to 3 times too large."}, "notes": ["The gradients are for atoms at rest. Vzz is the tensor's principal value of largest size. A coupling is the size of eQVzz/h, for the isotope's tabulated quadrupole moment Q (Stone, IAEA, INDC(NDS)-0833, 2021). A site's number counts its element's sites in the structure's order.", "The gradients are those of the magnetic state, whose order, uneven filling of the orbitals or slight distortion can give a site a gradient or an asymmetry that the structure's symmetry forbids. Where it makes a site's atoms differ, the largest is given. An NQR line leaves out the hyperfine field of that order, which would split it.", "In our tests on five metals of lanthanides with 4f in the core, each relaxed in both codes, our DFT code's and VASP's gradients at atoms other than the lanthanide and Pt differed by up to a quarter, and small ones and their asymmetries by more.", "Any hyperfine field from the 4f moments of Nd is left out.", "The remaining notes are on the crystal's structure and ground state.", "Nd is calculated as trivalent, with its 4f electrons held in the core, so their moment and levels are left out. Its PAW file is pslibrary's, regenerated with an added f projector that was set by agreement with VASP.", "r²SCAN puts the magnetic metals Cr, Fe and Co too low in energy beside many of their compounds, so one that has been made can seem unstable, most of all where that element is among its competing phases.", "r²SCAN can give a metal moments that are too large, or that the real one lacks, and can choose the wrong order."], "caution": "Some of these results are doubtful; see the notes after them.", "structure": {"cell": {"a": 9.092, "c": 5.212}, "sites": [["Nd", "2a", 0, 0, 0], ["Cr", "8f", 0.25, 0.25, 0.25], ["Al", "8i", 0.3505, 0, 0], ["Al", "8j", 0.2724, 0.5, 0]], "relaxed_in": "r²SCAN", "starting_structure": "a calculated one from the Materials Project"}, "values": {"sites": {"Nd": {"Vzz_1e21_V_per_m2": null}, "Cr": {"Vzz_1e21_V_per_m2": -3.04, "asymmetry": 0.45, "isotope": "53Cr", "quadrupole_coupling_size_MHz": 11.0, "highest_NQR_line_MHz": 5.7}, "Al1": {"Vzz_1e21_V_per_m2": 1.93, "asymmetry": 0.41, "Vzz_axis": "along c", "isotope": "27Al", "quadrupole_coupling_size_MHz": 6.85, "highest_NQR_line_MHz": 1.99}, "Al2": {"Vzz_1e21_V_per_m2": 2.7, "asymmetry": 0.66, "Vzz_axis": "at right angles to c", "isotope": "27Al", "quadrupole_coupling_size_MHz": 9.56, "highest_NQR_line_MHz": 2.68}}}, "ground_state": {"method": "r²SCAN", "program": "our DFT code", "energy_above_hull_meV_per_atom": 4, "magnetic_order_without_4f_moments": "antiferromagnetic"}, "notes_on_the_results": {"notes": ["In 10²¹ V/m², Vzz comes out as +8.95 (asymmetry 0.00) at Nd. That isn't given as a value, since the 4f electrons are frozen as a round shell, which leaves out their own gradient.", "By Löwdin's projections, Al1's p orbital along the axis of Vzz holds 0.66 electrons, and the two across it 0.80 each on average; Al2's p orbital along the axis of Vzz holds 0.67 electrons, and the two across it 0.83 each on average. These counts move charge from anions to cations, so they compare only between sites with like neighbours, and to about 0.03 electron. In our tests an imbalance of under 0.2 electron followed the gradient poorly.", "At Cr, a coarser mesh of k-points may change the gradient by up to a quarter, or by 0.04 × 10²¹ V/m² where it is small."]}, "run_times": {"this_property": ["Our DFT code, r²SCAN single point with electric field gradients, 2 runs (26 atoms, spin-polarised): 17 s (128 k-points) and 33 s (250 k-points) on 16 vCPUs (AMD EPYC).", "Our DFT code, r²SCAN single point (26 atoms, 250 k-points, spin-polarised): 34 s on 16 vCPUs (AMD EPYC).", "Together these used 22 vCPU-minutes."]}}